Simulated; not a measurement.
{"formula": "Zr3Cu4Zn4", "space_group": "Immm", "property": "orbital make-up of the electronic states", "method": {"name": "r²SCAN, with Löwdin's projections of the states", "program": "our DFT code", "known_error": "In our tests on 61 crystals, our DFT code and VASP agreed within 0.05 eV on a centre and 1 point on a share nine times in ten, but another choice of orbitals often changes a share by 10 to 60% of itself, and typically moves a centre by 0.1 eV, or by 0.3 for an early metal's d and 0.7 for a metal's p."}, "notes": ["Our DFT code projects the states on free atoms' orbitals, made orthogonal by Löwdin's method, and our own script averages over energy, so counts and shares are approximate.", "A shell's centre is the mean energy of the middle 80% of its filled states, over all its element's atoms, and its marks are the means around their 10% and 90% points. Its count includes its share of the bonds, so a formally empty shell has one too.", "In our tests against measurement (in arXiv:1505.05245 and arXiv:2007.11150), r²SCAN put the d states of Zn and Cd 1.6 to 3.2 eV too high.", "Energies are from the Fermi level, and states are counted down to −12 eV, or −17 for Zr 4d and Zn 3d. A shell may have gaps between its marks, so its centre is a mean and needn't be a level. Weight in a distant band can pull a mark far out, and the centre too.", "Densities of states are of both spins, and are converged to about 5%, except beside narrow peaks and in dips. Those at the Fermi level are averaged over about 0.1 eV, so beside a steep edge they take in its tail.", "The rest of the states lies in shells that aren't named, such as most elements' outer s, or in no orbital, as between the atoms. Most metals' empty p shells aren't projected on, so their neighbours' counts and shares take in part of that weight."], "structure": {"cell": {"a": 2.966, "b": 4.267, "c": 26.798}, "sites": [["Zr", "2a", 0, 0, 0], ["Zr", "4j", 0.5, 0, 0.3597], ["Cu", "4i", 0, 0, 0.4537], ["Cu", "4j", 0.5, 0, 0.1855], ["Zn", "4i", 0, 0, 0.2628], ["Zn", "4j", 0.5, 0, 0.0933]], "relaxed_in": "r²SCAN", "starting_structure": "a calculated one from the Alexandria database"}, "values": {"filled_shells": {"Zr 4d": {"electrons_per_atom": 3.5, "centre_eV": -2.07, "lower_mark_eV": -5.2, "upper_mark_eV": -0.3}, "Cu 3d": {"electrons_per_atom": 9.7, "centre_eV": -3.31, "lower_mark_eV": -4.1, "upper_mark_eV": -2.5}, "Zn 3d": {"electrons_per_atom": 9.9, "centre_eV": -7.46, "lower_mark_eV": -7.8, "upper_mark_eV": -7.1}}, "states_at_the_fermi_level_per_eV_per_atom": 0.57, "mean_states_per_eV_per_atom_in_ranges_from_the_fermi_level": {"−1.5 to 0 eV": 0.57, "−0.3 to 0 eV": 0.53, "0 to 0.3 eV": 0.61, "0 to 1.5 eV": 0.46}, "shares_at_the_fermi_level_percent": {"Zr 4d": 57, "Cu 3d": 8, "Zn 3d": 1, "the rest": 34}, "states_at_the_fermi_level_per_eV_per_atom_of_its_element": {"Zr 4d": 1.21, "Cu 3d": 0.12, "Zn 3d": 0.013}}, "ground_state": {"method": "r²SCAN", "program": "our DFT code", "energy_above_hull_meV_per_atom": 81, "magnetic_order": "none"}, "notes_on_the_results": {"notes": ["Within 1.5 eV of the Fermi level the density of states, per eV and atom and averaged over about 0.1 eV, is highest (0.67) at −0.90 eV. Within 1.5 eV of the Fermi level it is lowest (0.25) at +1.40 eV."]}, "run_times": {"this_property": ["Our DFT code, r²SCAN single point with density of states (11 atoms, 12×12×12 k-mesh, 22×22×22 k-mesh for the density of states): 2.2 min on 16 vCPUs (AMD EPYC)."]}}